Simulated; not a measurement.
{"formula": "Sc5Co4Al", "space_group": "P4/mmm", "property": "magnetic moments under pressure", "method": {"name": "r²SCAN, from cells of slightly less and more volume with the shape and atoms relaxed, at 0 K", "program": "dft", "known_error": "In our tests of r²SCAN on three strongly magnetic metals, the net moment's fall with pressure was within 12% of the measured one in two of them, but three times too small in YFe₂, and in 29 crystals whose d ln m/d ln V was 1 or more, another meta-GGA found no magnetic order in half, and typically differed by a factor of two in the rest."}, "notes": ["The remaining notes are on the crystal's structure and ground state.", "r²SCAN puts the magnetic metals Cr, Fe and Co too low in energy beside many of their compounds, so one that has been made can seem unstable, most of all where that element is among its competing phases.", "r²SCAN can give a metal moments that are too large, or that the real one lacks, and can choose the wrong order."], "caution": "The crystal's structure or ground state is in some doubt; see the notes after the results.", "values": {"log_moment_slope_with_log_volume": 1.91, "hydrostatic_bulk_modulus_GPa": 91.7}, "structure": {"cell": {"a": 3.18, "c": 16.199}, "sites": [["Sc", "1a", 0, 0, 0], ["Sc", "2g", 0, 0, 0.1919], ["Sc", "2g", 0, 0, 0.382], ["Co", "2h", 0.5, 0.5, 0.0971], ["Co", "2h", 0.5, 0.5, 0.2935], ["Al", "1d", 0.5, 0.5, 0.5]], "relaxed_in": "r²SCAN", "starting_structure": "a calculated one from the Alexandria database"}, "ground_state": {"method": "r²SCAN", "program": "dft", "energy_above_hull_meV_per_atom": 4, "magnetic_order": "antiferromagnetic", "kind_of_order_is_decided_in_this_method": false}, "notes_on_the_results": {"notes": ["With 2% less and more volume (steps of 0.02 in ln V), and the shape and atoms relaxed, in the same magnetic order, the pressure changes by +1.91 and −1.76 GPa, which is a bulk modulus of 91.7 GPa. Each 1% of volume changes a by 0.28% and c by 0.43%.", "The integral of the spin density's size, which is 0.87 μB per atom, changes by −3.87% when squeezed and by +3.78% when stretched, so d ln m/d ln V is 1.91.", "The remaining notes are on the crystal's structure and ground state.", "The magnetic order is undecided, since the lowest states are too close to rank with confidence."]}, "run_times": {"this_property": ["r²SCAN relaxation in a fixed cell, 5 runs (20 atoms, 256 k-points, spin-polarised): from 21 s (1 step) to 79 s (4 steps) on 16 vCPUs (Intel Xeon), summing to 5.0 min."]}}